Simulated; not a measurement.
{"formula": "FePS3", "space_group": "C2/m", "property": "the optical frequencies, with the atoms that move in each", "method": {"name": "lattice dynamics at Γ, starting from the crystal as relaxed in vdW-DF-cx", "program": "VASP 6.6.1", "run_in": "vdW-DF-cx", "as_run": ["VASP calculated the vibrations at Γ from displacements in vdW-DF-cx, for the relaxed crystal."], "in_general": "The harmonic frequencies at the zone centre of the primitive cell are calculated in the ground state's own method and magnetic order, for a metal or an insulator. They leave out the longitudinal shift, anharmonicity and the rest of the zone, so they can't show that a crystal is stable. Against 15 or more crystals' measurements, r²SCAN's and HSE06's highest frequency was typically 2 or 3% off, more if soft. Our DFT code gives the force constants, or VASP the forces on displaced atoms, from which our own scripts take them. The scripts impose the crystal's symmetry and the acoustic sum rule, and find the modes."}, "notes": ["VASP calculated the vibrations at Γ from displacements in vdW-DF-cx, for the relaxed crystal."], "caution": "Some of these results are doubtful; see the notes after them.", "structure": {"cell": {"a": 5.737, "b": 9.916, "c": 6.128, "beta": 108.95}, "sites": [["Fe", "4g", 0, 0.1667, 0], ["P", "4i", 0.4334, 0, 0.8139], ["S", "4i", 0.2164, 0, 0.2365], ["S", "8j", 0.2656, 0.3154, 0.2345]], "relaxed_in": "vdW-DF-cx", "starting_structure": "a measured one from the Crystallography Open Database"}, "values": {"lowest_optical_vibration_at_Γ_in_cm⁻¹": -80, "highest_vibration_at_Γ_without_the_longitudinal_shift_in_cm⁻¹": 508}, "notes_on_the_results": {"notes": ["Optical vibrations at Γ in cm⁻¹, each with the element that has the largest share of its kinetic energy: 80i (68% S), 138 (68% Fe), 160 (55% Fe), 187 (79% S), 189 (77% S), 215 (76% S), 222 (79% S), 224 (87% S), 229 (68% S), 234 (73% S), 235 (68% S), 267 (66% S), 275 (92% S), 280 (76% S), 282 (72% S), 302 (53% Fe), 302 (52% S), 307 (96% S), 309 (46% Fe), 311 (49% Fe), 330 (90% S), 372 (72% S), 442 (60% P), 444 (59% P), 475 (55% P), 478 (54% P), 508 (90% P).", "An imaginary frequency means that in vdW-DF-cx the crystal would distort along that vibration. Moving the atoms along the vibration at 80i cm⁻¹ would lower the space group to Cm.", "By site, the lowest vibration's kinetic energy is 43% S2, 30% P and 24% S1.", "With an imaginary vibration, no element's frequency in step with its copies is given, nor the root mean square of all."], "on_the_method": {"caveats": ["An imaginary frequency means that in vdW-DF-cx the crystal would distort along that vibration."]}}, "run_times": {"this_calculation": ["VASP, vdW-DF-cx forces in one displaced cell for Γ phonons, 18 runs (10 atoms, 525 k-points): 3.9 to 10 min each on 16 vCPUs, summing to 1.9 h."]}}